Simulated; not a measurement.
{"formula": "ScCuAl2", "space_group": "Cmcm", "property": "orbital make-up of the electronic states", "method": {"name": "r²SCAN, with Löwdin's projections of the states", "program": "our DFT code", "known_error": "In our tests on 61 crystals, our DFT code and VASP agreed within 0.05 eV on a centre and 1 point on a share nine times in ten, but another choice of orbitals often changes a share by 10 to 60% of itself, and typically moves a centre by 0.1 eV, or by 0.3 for an early metal's d and 0.7 for a metal's p."}, "notes": ["Our DFT code projects the states on free atoms' orbitals, made orthogonal by Löwdin's method, and our own script averages over energy, so counts and shares are approximate.", "A shell's centre is the mean energy of the middle 80% of its filled states, over all its element's atoms, and its marks are the means around their 10% and 90% points. Its count includes its share of the bonds, so a formally empty shell has one too.", "Energies are from the Fermi level, and states are counted down to −12 eV, or −17 for Sc 3d and Al 3p. A shell may have gaps between its marks, so its centre is a mean and needn't be a level. Weight in a distant band can pull a mark far out, and the centre too.", "Densities of states are of both spins, and are converged to about 5%, except beside narrow peaks and in dips. Those at the Fermi level are averaged over about 0.1 eV, so beside a steep edge they take in its tail.", "The rest of the states lies in shells that aren't named, such as most elements' outer s, or in no orbital, as between the atoms. Most metals' empty p shells aren't projected on, so their neighbours' counts and shares take in part of that weight.", "The d shell of Sc is wide enough to take in part of the neighbours' states, so its weight in the filled states and at the Fermi level can be too high."], "values": {"filled_shells": {"Sc 3d": {"electrons_per_atom": 1.9, "centre_eV": -2.09, "lower_mark_eV": -5.6, "upper_mark_eV": -0.3}, "Cu 3d": {"electrons_per_atom": 9.7, "centre_eV": -4.27, "lower_mark_eV": -4.9, "upper_mark_eV": -3.4}, "Al 3p": {"electrons_per_atom": 2.5, "centre_eV": -3.45, "lower_mark_eV": -7.2, "upper_mark_eV": -1.0}}, "states_at_the_fermi_level_per_eV_per_atom": 0.44, "mean_states_per_eV_per_atom_in_ranges_from_the_fermi_level": {"−1.5 to 0 eV": 0.37, "−0.3 to 0 eV": 0.29, "0 to 0.3 eV": 0.57, "0 to 1.5 eV": 0.65}, "shares_at_the_fermi_level_percent": {"Sc 3d": 54, "Al 3p": 27, "Cu 3d": 6, "the rest": 13}, "states_at_the_fermi_level_per_eV_per_atom_of_its_element": {"Sc 3d": 0.96, "Cu 3d": 0.11, "Al 3p": 0.24}}, "structure": {"cell": {"a": 4.072, "b": 9.644, "c": 6.627}, "sites": [["Sc", "4c", 0, 0.0714, 0.25], ["Cu", "4c", 0, 0.7895, 0.25], ["Al", "8f", 0, 0.3617, 0.0513]], "relaxed_in": "r²SCAN", "starting_structure": "a calculated one from the Alexandria database"}, "ground_state": {"method": "r²SCAN", "program": "our DFT code", "energy_above_hull_meV_per_atom": 0, "magnetic_order": "none"}, "notes_on_the_results": {"notes": ["Within 1.5 eV of the Fermi level the density of states, per eV and atom and averaged over about 0.1 eV, is highest (0.93) at +0.35 eV. It stays above half of that from +0.03 to +1.43 eV. Within 1.5 eV of the Fermi level it is lowest (0.23) at the upper end of that range."]}, "run_times": {"this_property": ["Our DFT code, r²SCAN single point with density of states (8 atoms, 600 k-points, 3,240-point k-mesh for the density of states): 18 s on 16 vCPUs (AMD EPYC)."]}}